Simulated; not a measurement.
{"formula": "TiS2", "space_group": "P-3m1", "property": "the formation energy and the cohesive energy", "method": {"name": "the RPA on formation and cohesion, starting from the crystal as relaxed in r²SCAN+rVV10", "program": "VASP 6.6.1", "as_run": ["VASP calculated the energy by the RPA, with exact exchange, on r²SCAN's orbitals, for the structure that r²SCAN+rVV10 relaxed, and moved no atom."], "by_quantity": ["formation energy: RPA; from hcp Ti", "cohesive energy: RPA"], "in_general": "Exact exchange plus correlation in the random-phase approximation (RPA), on r²SCAN's orbitals, for the relaxed crystal, its elements and most free atoms, without vibrations. It takes metals and magnets. In our tests it missed 41 measured formation enthalpies by 0.05 eV per atom on average, and r²SCAN by 0.07. Twelve light insulators' cohesive energies were 0.1 to 0.4 eV per atom below the measurements in Goldzak et al. (2022). VASP gives the exchange and correlation energies. In a second check, our DFT code repeats them for the crystal and most elements, but no free atom. Our own scripts combine and extrapolate runs with several cutoffs, k-meshes, boxes and frozen cores.", "caveats": ["The error is judged from the changes with the k-mesh and from tests against a second program. The cohesive energy's error also has an allowance for the free atoms, which is largest, and partly a guess, for an open d shell. Both errors leave out the RPA's own error.", "The RPA's orbitals, r²SCAN's and not PBEsol's, were chosen here partly because they matched measured energies and volumes slightly better, in tests that may have included this crystal."]}, "notes": ["VASP calculated the energy by the RPA, with exact exchange, on r²SCAN's orbitals, for the structure that r²SCAN+rVV10 relaxed, and moved no atom.", "The error is judged from the changes with the k-mesh and from tests against a second program. The cohesive energy's error also has an allowance for the free atoms, which is largest, and partly a guess, for an open d shell. Both errors leave out the RPA's own error. Between two forms of one formula the elements cancel, which usually leaves an error of 0.01 to 0.025 eV per atom. The calculations went as far as 144 k-points for TiS₂, with reduced cutoffs on the finest mesh."], "values": {"formation_energy_by_the_RPA_in_eV_per_atom": "-1.41 (from hcp Ti)", "cohesive_energy_by_the_RPA_in_eV_per_atom": 4.76}, "structure": {"cell": {"a": 3.411, "c": 5.74}, "sites": [["Ti", "1a", 0, 0, 0], ["S", "2d", "1/3", "2/3", 0.2448]], "relaxed_in": "r²SCAN+rVV10", "starting_structure": "a measured one from the Crystallography Open Database"}, "notes_on_the_results": {"notes": ["Formation energy by the RPA: −1.41 ± 0.03 eV per atom, from hcp Ti (space group P6_3/mmc) and orthorhombic S₈ (space group Fddd), whose energies were found beforehand. That form of S is over our size limit for this set-up of the RPA, so its energy is taken as that of rhombohedral S₆ (space group R-3), less the 40 meV per atom by which r²SCAN+rVV10 puts that above it. Solid Ti and S are as r²SCAN+rVV10 relaxed them.", "r²SCAN+rVV10 itself gives a formation energy of −1.515 eV per atom, from ω-Ti (space group P6/mmm, lower in r²SCAN+rVV10 than its usual form).", "Cohesive energy by the RPA: 4.76 ± 0.21 eV per atom, from free atoms, without zero-point motion. For comparison, it gives 4.6 ± 0.6 for hcp Ti and 2.73 for orthorhombic S₈, in eV per atom.", "r²SCAN+rVV10 itself gives a cohesive energy of 5.20 eV per atom. On the same structure as the RPA, exact exchange alone gives 1.7 eV per atom."], "on_the_method": {"uncertainty_of_the_calculation": {"formation energy": "0.03 eV per atom", "cohesive energy": "0.21 eV per atom"}}}, "run_times": {"this_calculation": ["Choice of k-meshes: 1 s on 4 vCPUs (Intel Xeon).", "VASP, r²SCAN ground state (3 atoms, 3,888 k-points): 2.9 min on 16 vCPUs (AMD EPYC).", "VASP, RPA@r²SCAN total energy with its ground state (3 atoms, 3×3×3 k-mesh, 460 eV cutoff, all bands, 307 eV response cutoff): 4.6 min on 16 vCPUs (AMD EPYC).", "VASP, RPA@r²SCAN total energy at reduced cutoffs with its ground state, 3 runs (3 atoms, 380 eV cutoff, bands to 194 eV, 132 eV response cutoff): from 41 s (3×3×3 k-mesh) to 5.2 min (144 k-points) on 16 vCPUs (AMD EPYC), summing to 7.8 min.", "Together these used 4.1 vCPU-hours."]}}